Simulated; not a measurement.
{"formula": "VAu4", "space_group": "I4/m", "property": "vacancy", "of": {"defect": "V vacancy", "charge": 0}, "method": {"name": "r²SCAN supercell, relaxed in a fixed cell", "program": "dft", "known_error": "In 25 pure metals the vacancy's energy was 0.3 eV from the measured one on average and up to 1.1 eV off; no alloy or metallic compound was checked, and of magnetic compounds only two oxides, whose O vacancies were 0.3 and 0.9 eV too high."}, "notes": ["It is in an antiferromagnetic supercell of 60 atoms that repeats every 9.3 Å.", "In the compound the chemical potential of V is at most its element's, and wherever it is lower, the vacancy costs less by as much.", "The values leave out spin–orbit coupling.", "The remaining notes are on the crystal's structure and ground state.", "r²SCAN can give a metal moments that are too large, or that the real one lacks, and can choose the wrong order."], "caution": "The crystal's structure or ground state is in some doubt; see the notes after the results.", "values": {"formation_energy_with_its_atom_put_in_its_element_eV": 0.78, "the_same_with_no_atom_moved_eV": 0.85, "element_as": "bcc V (space group Im-3m)", "change_of_net_moment_muB": 2.7}, "structure": {"cell": {"a": 6.523, "c": 3.997}, "sites": [["V", "2a", 0, 0, 0], ["Au", "8h", 0.2052, 0.3968, 0]], "relaxed_in": "r²SCAN", "starting_structure": "a calculated one from the Materials Project"}, "ground_state": {"method": "r²SCAN", "program": "dft", "energy_above_hull_meV_per_atom": 17, "magnetic_order": "antiferromagnetic"}, "notes_on_the_results": {"notes": ["Relaxing moves the nearest atoms: 12 Au by 0.02 Å inwards on average.", "A learned potential (PET-OMat) gave DFT its first guess, and found no other low minimum by pushing the atoms around this vacancy.", "The remaining notes are on the crystal's structure and ground state.", "In its magnetic order, a distortion strains the crystal by up to 0.4% and shifts atoms by up to 0.02 Å, which is averaged out in the structure that is given."]}, "run_times": {"this_property": ["The learned potential PET-OMat, relaxations of a supercell with a vacancy (59 atoms, 1 defect position): 35 s on 16 vCPUs (AMD EPYC).", "r²SCAN relaxation in a fixed cell, 2 runs (16 k-points, spin-polarised, 4 steps): 2.2 min (60 atoms) and 2.4 min (59 atoms) on 16 vCPUs (AMD EPYC).", "r²SCAN single point, 3 runs (spin-polarised): from 35 s (10 atoms, 900 k-points) to 8.4 min (59 atoms, 150 k-points) on 16 vCPUs (AMD EPYC), summing to 10 min.", "r²SCAN single point (10 atoms, 96 k-points, spin-polarised): 20 s on 4 vCPUs (AMD EPYC).", "Together these used 4.2 vCPU-hours.", "Its runs, timed or not, include those on the perfect crystal, but not any shared ones behind its element's energy."]}}